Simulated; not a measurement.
{"material": "amorphous Be₀.₈Al₀.₂O₁.₁ on GaN", "family": "amorphous insulators on GaN and silicon carbide", "design": {"channel": "GaN", "host": "Be", "guest": "Al", "share": 0.2, "nitrogen": 0}, "what": "one cell of amorphous Be₀.₈Al₀.₂O₁.₁", "formula": "Al14Be56O77", "method": "Quenched from the melt with the learned potential PET-MAD, which also gave the vibrations, and relaxed with its cell in r²SCAN (our DFT code). The gap with vibrations is from one snapshot, so its difference from the gap at rest is noisy. A gap is at Γ. It passes over one filled level for every 20 anions, and up to as many empty ones that are spread over fewer than ten atoms. The optical permittivity is from r²SCAN in VASP.", "check_against_measurements": {"summary": "Barriers for holes were compared with 18 photoemission values from three groups, mostly of simple oxides on GaN. A change of insulator within one group's values was 0.63 eV off, against 1.03 eV for predicting no change, but among the metal oxides alone it was hardly better than predicting no change. Barriers for electrons failed the same check (1.6 eV off, no better than no change), and oxynitrides, the interface's own dipole and the other properties are unchecked.", "properties": {"barrier for holes": {"bar": "missed, with an error in a change of 0.63 eV, where 0.5 was allowed and predicting no change gives 1.03", "least_change_taken_as_resolved": "0.65 eV"}}, "failed": {"barrier for electrons": "an error in a change of 1.63 eV, against a bar of 0.50 and 1.60 for predicting no change"}}, "known_limit": "Against 12 measured cases on GaN and SiC, ten of this method's conduction edges were within about 0.8 eV, as often high as low. MgO's was about 3 eV too low, and that of an oxide of Al and Ti 1.5 eV too high. So a change in the barrier for electrons between insulators was no better than predicting none.", "caveats": ["By our own rule, a cell is partly crystallised if its cations' strongest Bragg peak is over half a perfect crystal's. Glassy ones have 0.15 to 0.4 of it, and some lie between.", "The hybrid's gaps of these glasses can miss those of real films by about 2 eV either way. Silica's is 9.9 eV against a measured 8.9 (Afanas'ev and Stesmans, 2000), and MgO's barriers on GaN are 2.3 eV for holes and 0.1 for electrons, against a measured 1.2 and 2.8 (Supardan and colleagues, 2019)."], "quench_ps": 15.0, "partly_crystallised": false, "density_g_cm3": 2.439, "optical_permittivity_zz": 2.603, "gap_ev": {"r2scan": 5.133, "hse06": 6.261, "dielectric_dependent_pbe0": 8.347, "dielectric_dependent_pbe0_with_vibrations": 8.15}, "cations": {"Al": {"anions_around": 4.429, "median_bond_angstrom": 1.784}, "Be": {"anions_around": 3.375, "median_bond_angstrom": 1.578}}, "largest_force_left_ev_angstrom": 0.035, "structure_from_learned_potential": {"lattice_angstrom": [[11.3, 0.0, 0.0], [0.0, 11.3, 0.0], [0.0, 0.0, 11.3]], "sites_fractional": [["O", 0.937, 0.7652, 0.1216], ["O", 0.0842, 0.9114, 0.6505], ["Be", 0.1584, 0.9444, 0.2915], ["O", 0.9731, 0.4884, 0.987], ["Be", 0.0768, 0.568, 0.9251], ["O", 0.7533, 0.462, 0.9366], ["Be", 0.2371, 0.4312, 0.358], ["Al", 0.243, 0.582, 0.1453], ["Be", 0.3261, 0.6058, 0.9175], ["O", 0.5332, 0.6815, 0.456], ["Be", 0.1239, 0.8055, 0.9271], ["O", 0.1961, 0.2964, 0.9223], ["Al", 0.6166, 0.9225, 0.3893], ["O", 0.552, 0.351, 0.9133], ["Be", 0.0392, 0.4544, 0.0976], ["Al", 0.2517, 0.1659, 0.8433], ["O", 0.711, 0.0214, 0.3155], ["O", 0.7178, 0.4135, 0.164], ["O", 0.4612, 0.4615, 0.4268], ["Be", 0.2664, 0.3324, 0.5764], ["O", 0.6518, 0.487, 0.7327], ["Be", 0.5266, 0.1446, 0.0911], ["Be", 0.7622, 0.2042, 0.4808], ["O", 0.4327, 0.5777, 0.6346], ["Be", 0.8802, 0.4556, 0.8957], ["Be", 0.6737, 0.6929, 0.9365], ["O", 0.7227, 0.984, 0.8628], ["Al", 0.7169, 0.0519, 0.1651], ["Al", 0.9406, 0.9081, 0.1833], ["O", 0.0682, 0.9284, 0.895], ["Be", 0.614, 0.7486, 0.5427], ["O", 0.2503, 0.2197, 0.6641], ["Al", 0.065, 0.4447, 0.6868], ["O", 0.0318, 0.1436, 0.004], ["O", 0.0343, 0.2949, 0.6466], ["O", 0.075, 0.5604, 0.1809], ["Be", 0.3692, 0.0065, 0.2044], ["Be", 0.4272, 0.3589, 0.8656], ["Be", 0.6214, 0.6255, 0.7306], ["O", 0.862, 0.025, 0.1162], ["Be", 0.7799, 0.8013, 0.6054], ["O", 0.0891, 0.9595, 0.1704], ["Be", 0.994, 0.1378, 0.8613], ["O", 0.7958, 0.7601, 0.924], ["O", 0.1015, 0.1171, 0.7802], ["O", 0.4631, 0.1022, 0.6339], ["O", 0.11, 0.1074, 0.5186], ["O", 0.2877, 0.9597, 0.5337], ["Be", 0.5116, 0.629, 0.0996], ["O", 0.3509, 0.4652, 0.8345], ["Be", 0.3195, 0.7893, 0.1055], ["O", 0.4601, 0.8958, 0.898], ["Be", 0.9188, 0.7361, 0.9827], ["Be", 0.5392, 0.8754, 0.1673], ["O", 0.4858, 0.9948, 0.4228], ["Al", 0.8586, 0.397, 0.4438], ["Be", 0.7936, 0.3196, 0.235], ["Be", 0.4622, 0.2214, 0.2772], ["O", 0.6533, 0.1891, 0.1354], ["O", 0.4437, 0.8265, 0.6695], ["Be", 0.4537, 0.3387, 0.4837], ["Be", 0.3504, 0.984, 0.4188], ["O", 0.4071, 0.8872, 0.1493], ["O", 0.415, 0.3434, 0.6143], ["O", 0.1184, 0.496, 0.8167], ["O", 0.3824, 0.6564, 0.0537], ["Be", 0.5437, 0.2126, 0.867], ["O", 0.9047, 0.9036, 0.3338], ["O", 0.8923, 0.2459, 0.1801], ["Be", 0.8298, 0.0072, 0.3838], ["Be", 0.1152, 0.2628, 0.0256], ["O", 0.8775, 0.1766, 0.8007], ["Al", 0.5859, 0.975, 0.9404], ["O", 0.267, 0.0705, 0.9772], ["O", 0.9196, 0.766, 0.5349], ["O", 0.5869, 0.8163, 0.279], ["Al", 0.3428, 0.7053, 0.6568], ["O", 0.0137, 0.686, 0.3392], ["O", 0.5775, 0.6991, 0.8382], ["Be", 0.5981, 0.1414, 0.6524], ["Be", 0.1488, 0.9587, 0.5341], ["Be", 0.3609, 0.4676, 0.6849], ["Be", 0.9052, 0.2791, 0.699], ["Al", 0.1816, 0.7143, 0.3819], ["O", 0.6882, 0.8606, 0.5086], ["O", 0.0391, 0.7018, 0.925], ["Be", 0.6212, 0.3207, 0.1539], ["O", 0.5117, 0.6007, 0.2337], ["O", 0.647, 0.1455, 0.5289], ["O", 0.2351, 0.8479, 0.0029], ["O", 0.2383, 0.3171, 0.4366], ["Al", 0.7795, 0.4548, 0.654], ["Be", 0.9656, 0.8494, 0.6446], ["O", 0.0908, 0.3355, 0.1366], ["O", 0.1683, 0.5436, 0.3983], ["O", 0.3005, 0.4668, 0.2385], ["Be", 0.7941, 0.8672, 0.833], ["O", 0.2116, 0.543, 0.9942], ["O", 0.0369, 0.564, 0.5882], ["O", 0.4629, 0.2252, 0.4113], ["O", 0.762, 0.303, 0.3692], ["Be", 0.1273, 0.9745, 0.7693], ["Be", 0.5182, 0.1194, 0.4813], ["Be", 0.7105, 0.5013, 0.06], ["O", 0.2422, 0.7207, 0.2301], ["Be", 0.1712, 0.5649, 0.5425], ["O", 0.8496, 0.8626, 0.7111], ["Be", 0.9758, 0.8086, 0.4087], ["Be", 0.5461, 0.6961, 0.3226], ["Be", 0.3892, 0.2198, 0.6788], ["O", 0.6431, 0.1804, 0.771], ["O", 0.4419, 0.1182, 0.1917], ["Be", 0.0469, 0.5357, 0.3243], ["Be", 0.3267, 0.9479, 0.9151], ["Be", 0.0061, 0.6787, 0.2003], ["Be", 0.1175, 0.181, 0.6497], ["O", 0.8145, 0.3128, 0.5837], ["O", 0.8257, 0.53, 0.5221], ["O", 0.4992, 0.3366, 0.2076], ["Be", 0.0093, 0.2947, 0.2475], ["Be", 0.9273, 0.626, 0.5426], ["Be", 0.9967, 0.1335, 0.4407], ["Be", 0.7551, 0.1123, 0.8107], ["O", 0.2407, 0.6932, 0.5351], ["O", 0.2775, 0.0032, 0.3054], ["Be", 0.4611, 0.7792, 0.8188], ["O", 0.8969, 0.429, 0.7571], ["Be", 0.477, 0.5701, 0.5071], ["O", 0.3311, 0.7015, 0.8152], ["Al", 0.4522, 0.4663, 0.2731], ["O", 0.6278, 0.9453, 0.0907], ["O", 0.8686, 0.1072, 0.463], ["Be", 0.2175, 0.4329, 0.8886], ["O", 0.6362, 0.6192, 0.0471], ["Al", 0.1384, 0.9957, 0.0214], ["O", 0.2264, 0.4593, 0.6213], ["Be", 0.6477, 0.4289, 0.8593], ["O", 0.2804, 0.9876, 0.7799], ["Al", 0.3781, 0.9684, 0.6581], ["O", 0.9695, 0.4208, 0.3373], ["O", 0.1177, 0.8682, 0.4053], ["O", 0.692, 0.6934, 0.6376], ["Be", 0.929, 0.1463, 0.1004], ["O", 0.0566, 0.1989, 0.3369], ["O", 0.4022, 0.229, 0.8199], ["O", 0.5307, 0.1158, 0.9625], ["Be", 0.1614, 0.2063, 0.4211]]}, "structure_after_r2scan": {"lattice_angstrom": [[11.509, -0.037, 0.038], [-0.037, 11.174, 0.044], [0.038, 0.044, 11.192]], "sites_fractional": [["O", 0.9369, 0.7645, 0.1215], ["O", 0.0891, 0.9079, 0.6545], ["Be", 0.158, 0.9484, 0.2924], ["O", 0.9708, 0.4854, 0.9883], ["Be", 0.0745, 0.5663, 0.9239], ["O", 0.7523, 0.4618, 0.9363], ["Be", 0.2356, 0.4283, 0.3564], ["Al", 0.2412, 0.5799, 0.1439], ["Be", 0.3243, 0.6057, 0.9159], ["O", 0.5558, 0.6684, 0.4555], ["Be", 0.1235, 0.8031, 0.9297], ["O", 0.1965, 0.2959, 0.9236], ["Al", 0.616, 0.9224, 0.3909], ["O", 0.5478, 0.357, 0.9123], ["Be", 0.0383, 0.4535, 0.0986], ["Al", 0.2509, 0.1648, 0.844], ["O", 0.7122, 0.02, 0.3157], ["O", 0.7177, 0.4154, 0.166], ["O", 0.4562, 0.4605, 0.4246], ["Be", 0.2633, 0.3306, 0.5763], ["O", 0.6538, 0.4902, 0.7312], ["Be", 0.5301, 0.1456, 0.0917], ["Be", 0.7613, 0.2013, 0.4814], ["O", 0.4286, 0.5789, 0.6307], ["Be", 0.8785, 0.4547, 0.8967], ["Be", 0.6739, 0.6977, 0.9372], ["O", 0.7174, 0.9854, 0.8598], ["Al", 0.7173, 0.05, 0.1635], ["Al", 0.9399, 0.9088, 0.1835], ["O", 0.0691, 0.9273, 0.899], ["Be", 0.6396, 0.7372, 0.5337], ["O", 0.2484, 0.2176, 0.6665], ["Al", 0.0625, 0.4447, 0.6852], ["O", 0.0309, 0.1441, 0.0045], ["O", 0.032, 0.2938, 0.6461], ["O", 0.0753, 0.5609, 0.1807], ["Be", 0.3689, 0.0054, 0.1999], ["Be", 0.4239, 0.3612, 0.8671], ["Be", 0.6315, 0.6315, 0.733], ["O", 0.8606, 0.0243, 0.1142], ["Be", 0.7899, 0.8081, 0.606], ["O", 0.0868, 0.96, 0.1727], ["Be", 0.9923, 0.1375, 0.8621], ["O", 0.7967, 0.7614, 0.9236], ["O", 0.0993, 0.1165, 0.7823], ["O", 0.4626, 0.1048, 0.6356], ["O", 0.1065, 0.1051, 0.5212], ["O", 0.2874, 0.9644, 0.5341], ["Be", 0.5085, 0.6282, 0.096], ["O", 0.347, 0.4663, 0.8343], ["Be", 0.3185, 0.7874, 0.1071], ["O", 0.4569, 0.8984, 0.897], ["Be", 0.9186, 0.7365, 0.9812], ["Be", 0.5377, 0.8748, 0.1671], ["O", 0.4857, 0.9914, 0.425], ["Al", 0.8584, 0.3964, 0.4431], ["Be", 0.7938, 0.3189, 0.2337], ["Be", 0.4615, 0.2197, 0.2769], ["O", 0.6546, 0.1894, 0.1364], ["O", 0.4408, 0.8299, 0.6689], ["Be", 0.4489, 0.3372, 0.4831], ["Be", 0.3513, 0.9844, 0.4175], ["O", 0.4081, 0.8846, 0.1475], ["O", 0.4106, 0.3442, 0.6143], ["O", 0.116, 0.4933, 0.8159], ["O", 0.3811, 0.6513, 0.0512], ["Be", 0.5423, 0.2171, 0.8664], ["O", 0.906, 0.9039, 0.3354], ["O", 0.892, 0.2476, 0.1782], ["Be", 0.8265, 0.002, 0.3882], ["Be", 0.1153, 0.2618, 0.0269], ["O", 0.8764, 0.1761, 0.802], ["Al", 0.5824, 0.9759, 0.9382], ["O", 0.2658, 0.0703, 0.9827], ["O", 0.924, 0.7691, 0.5382], ["O", 0.5859, 0.8161, 0.2797], ["Al", 0.3426, 0.7075, 0.6539], ["O", 0.0157, 0.6865, 0.3408], ["O", 0.5807, 0.7064, 0.8362], ["Be", 0.5964, 0.1439, 0.6534], ["Be", 0.1508, 0.9582, 0.536], ["Be", 0.3568, 0.4688, 0.6832], ["Be", 0.904, 0.2787, 0.6986], ["Al", 0.1815, 0.7152, 0.3803], ["O", 0.6993, 0.8592, 0.503], ["O", 0.0368, 0.7008, 0.9229], ["Be", 0.6224, 0.3214, 0.1577], ["O", 0.5088, 0.6009, 0.2316], ["O", 0.6453, 0.1435, 0.5287], ["O", 0.2342, 0.8447, 0.0044], ["O", 0.2355, 0.3128, 0.436], ["Al", 0.7816, 0.4585, 0.6541], ["Be", 0.97, 0.8512, 0.6488], ["O", 0.0909, 0.3347, 0.1387], ["O", 0.1688, 0.542, 0.3963], ["O", 0.2996, 0.4634, 0.2359], ["Be", 0.7933, 0.8715, 0.8327], ["O", 0.2073, 0.5443, 0.9929], ["O", 0.0392, 0.5653, 0.5852], ["O", 0.461, 0.2227, 0.4121], ["O", 0.7634, 0.3014, 0.3691], ["Be", 0.1272, 0.9743, 0.7724], ["Be", 0.5173, 0.1176, 0.4833], ["Be", 0.7088, 0.5029, 0.0601], ["O", 0.2426, 0.72, 0.2285], ["Be", 0.1722, 0.5646, 0.541], ["O", 0.8546, 0.8729, 0.7122], ["Be", 0.9794, 0.8113, 0.4102], ["Be", 0.5539, 0.6912, 0.3209], ["Be", 0.3868, 0.2206, 0.6804], ["O", 0.6431, 0.187, 0.7706], ["O", 0.4449, 0.116, 0.1914], ["Be", 0.0485, 0.534, 0.3253], ["Be", 0.3249, 0.9465, 0.9182], ["Be", 0.0067, 0.6789, 0.2004], ["Be", 0.1156, 0.1802, 0.6514], ["O", 0.8142, 0.3134, 0.5851], ["O", 0.8301, 0.5323, 0.5196], ["O", 0.4998, 0.3362, 0.2062], ["Be", 0.0074, 0.2932, 0.2484], ["Be", 0.9314, 0.6277, 0.5407], ["Be", 0.9932, 0.1292, 0.4441], ["Be", 0.7527, 0.1156, 0.8102], ["O", 0.2416, 0.6945, 0.5322], ["O", 0.2788, 0.0024, 0.3027], ["Be", 0.4603, 0.7816, 0.8158], ["O", 0.8969, 0.4323, 0.7568], ["Be", 0.4816, 0.5666, 0.507], ["O", 0.3317, 0.7026, 0.8138], ["Al", 0.448, 0.4655, 0.2701], ["O", 0.6259, 0.9452, 0.0892], ["O", 0.8665, 0.1037, 0.4676], ["Be", 0.215, 0.4329, 0.8878], ["O", 0.6333, 0.62, 0.0457], ["Al", 0.1378, 0.9956, 0.0242], ["O", 0.2244, 0.4582, 0.6203], ["Be", 0.6469, 0.4312, 0.8591], ["O", 0.2787, 0.9913, 0.7827], ["Al", 0.3756, 0.9712, 0.6598], ["O", 0.9702, 0.4193, 0.3381], ["O", 0.1183, 0.8705, 0.4065], ["O", 0.7082, 0.6951, 0.641], ["Be", 0.9278, 0.1468, 0.0988], ["O", 0.0527, 0.1942, 0.3371], ["O", 0.4007, 0.2299, 0.8216], ["O", 0.5317, 0.1186, 0.9622], ["Be", 0.1558, 0.2035, 0.4214]]}, "run_times": ["r²SCAN and HSE06 on the channel's crystal in our DFT code (4 atoms): 11 s on 16 vCPUs (Intel Xeon).", "melt, quench and vibrations of the glass with PET-MAD, 6 runs (147 atoms): 2,526 to 6,368 s each on 4 vCPUs (AMD EPYC).", "r²SCAN relaxation of the glass in our DFT code, 6 runs (147 atoms): 114 to 233 s each on 16 vCPUs (AMD EPYC).", "levels of the glass in our DFT code, once with HSE06 and twice with dielectric-dependent PBE0, 6 runs (147 atoms): 139 to 283 s each on 16 vCPUs (AMD EPYC, Intel Xeon).", "melt and quench of the insulator on the channel with PET-MAD, 10 runs (324 atoms): 936 to 5,584 s each on 16 vCPUs (AMD EPYC, Intel Xeon).", "r²SCAN relaxation of the stack in our DFT code, 10 runs (414 atoms): 238 to 607 s each on 16 vCPUs (AMD EPYC, Intel Xeon)."]}